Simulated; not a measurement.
{"formula": "Cs3Re2OCl10", "space_group": "I4/mmm", "property": "electric field gradients and quadrupole couplings", "method": {"name": "r²SCAN+rVV10", "program": "dft", "known_error": "In our tests on 74 crystals, none a known magnet or with a U, 83 quadrupole couplings lay typically 10% from the measured ones, but small ones can be far off, and in four salts with nearly degenerate d orbitals Fe's Mössbauer splittings were mostly 1.6 to 3 times too large."}, "notes": ["The gradients are for atoms at rest. Vzz is the tensor's principal value of largest size. A coupling is the size of eQVzz/h, for the isotope's tabulated quadrupole moment Q (Stone, IAEA, INDC(NDS)-0833, 2021). A site's number counts its element's sites in the structure's order. The gradients are calculated with harder PAW data than usual, which can change the gradients at elements other than Re by about a tenth.", "Spin–orbit coupling is left out, which can move the gradients at and beside Re. In our tests it moved some heavy elements' by next to nothing, and Bi's in Bi₂Se₃ by over half.", "The remaining notes are on the crystal's structure and ground state.", "Without a U, the gap in r²SCAN+rVV10 of a compound with moments on an open d shell can be several times too narrow.", "The magnetic orders were compared without spin–orbit coupling, which is strong on Re, and can change which is lowest.", "r²SCAN+rVV10 can choose the wrong magnetic order, or give one to a crystal that really has none."], "caution": "The crystal's structure or ground state is in some doubt; see the notes after the results.", "values": {"sites": {"Cs1": {"Vzz_1e21_V_per_m2": 4.08, "asymmetry": 0.55, "isotope": "133Cs", "quadrupole_coupling_size_MHz": 0.339, "highest_NQR_line_MHz": 0.07}, "Cs2": {"Vzz_1e21_V_per_m2": 1.77, "asymmetry": 0.03, "isotope": "133Cs", "quadrupole_coupling_size_MHz": 0.147, "highest_NQR_line_MHz": 0.031}, "Re": {"Vzz_1e21_V_per_m2": 26.4, "asymmetry": 0.21, "isotope": "187Re", "quadrupole_coupling_size_MHz": 1239, "highest_NQR_line_MHz": 368}, "O": {"Vzz_1e21_V_per_m2": -4.28, "asymmetry": 0.15, "isotope": "17O", "quadrupole_coupling_size_MHz": 2.65, "highest_NQR_line_MHz": 0.791}, "Cl1": {"Vzz_1e21_V_per_m2": 13.0, "asymmetry": 0.16, "isotope": "35Cl", "quadrupole_coupling_size_MHz": 25.7, "highest_NQR_line_MHz": 12.9}, "Cl2": {"Vzz_1e21_V_per_m2": 16.7, "asymmetry": 0.18, "isotope": "35Cl", "quadrupole_coupling_size_MHz": 32.9, "highest_NQR_line_MHz": 16.5}}}, "structure": {"cell": {"a": 7.38, "c": 17.305}, "sites": [["Cs", "2a", 0, 0, 0], ["Cs", "4d", 0, 0.5, 0.25], ["Re", "4e", 0, 0, 0.3938], ["O", "2b", 0, 0, 0.5], ["Cl", "4e", 0, 0, 0.2555], ["Cl", "16m", 0.2257, 0.2257, 0.3891]], "relaxed_in": "r²SCAN+rVV10", "starting_structure": "a measured one from the Crystallography Open Database"}, "ground_state": {"method": "r²SCAN+rVV10", "program": "dft", "energy_above_hull_meV_per_atom": 45, "magnetic_order": "antiferromagnetic"}, "notes_on_the_results": {"notes": ["By Löwdin's projections, Re's d orbitals hold 5.16 electrons, and dxy + dx²−y² − (dxz + dyz)/2 − dz² is +0.22, with z along the axis of Vzz. These counts move charge from anions to cations, so they compare only between sites with like neighbours, and to about 0.03 electron. A positive imbalance makes Vzz more positive, but uneven p orbitals, which aren't counted, often outweigh it.", "The gradients are those of the magnetic state, whose order, uneven filling of the orbitals or slight distortion can give a site a gradient or an asymmetry that the structure's symmetry forbids. Where it makes a site's atoms differ, the largest is given. Vzz runs from −14.4 to +26.4 at Re, from +12.0 to +13.0 at Cl1 and from +15.0 to +16.7 at Cl2. An NQR line leaves out the hyperfine field of that order, which would split it.", "The remaining notes are on the crystal's structure and ground state.", "A distortion to a lower symmetry shifts atoms by up to 0.03 Å, which is averaged out in the structure that is given.", "The ground state's band edges weren't searched for again with spin–orbit coupling, so its gap with that may be too wide."]}, "run_times": {"this_property": ["r²SCAN+rVV10 single point with electric field gradients (32 atoms, 64 k-points, spin-polarised, 800 eV cutoff): 7.5 min on 16 vCPUs (AMD EPYC).", "r²SCAN+rVV10 single point (32 atoms, 64 k-points, spin-polarised): 1.9 min on 16 vCPUs (AMD EPYC).", "Together these used 2.5 vCPU-hours."]}}